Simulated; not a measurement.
{"fragment": "H2O", "formula": "H2O", "covered_by": "CH2CHCH2*, 3 in the cell, or 3.0 a nm²", "face": "Rh(111)", "about": "Part of a network of reactions for the thermal atomic layer deposition of Rh on itself. The slab was cut from the crystal at rev-vdW-DF2's lattice (a = 3.811 Å), and is 6.6 Å thick, with its lowest 50% of atoms held. In rev-vdW-DF2's tests of this slab with Cl, CO and an adatom, a finer k-mesh than the energies' moved an energy of adsorption by up to 0.01 eV (0.6%), a wider cell (where the site was the same) by 0.04 eV (2.1%), and more held layers by 0.06 eV (3.0%), where the percentages are of those energies' mean size. The clean slab has no moment in rev-vdW-DF2, but r²SCAN+rVV10 has a magnetic state that is 3 meV an atom lower, which isn't used.", "method": "Plane-wave PAW DFT in our DFT code. rev-vdW-DF2 made the structures and vibrations, from starts that learned potentials proposed, and r²SCAN+rVV10, optB88-vdW and RPBE are single points on those structures. optB88-vdW is close kin to rev-vdW-DF2, so their agreement shows little. RPBE has no dispersion, so it binds large fragments too weakly, to the slab and to each other. A star marks what is adsorbed. Energies are electronic, with no zero-point energy unless they say so. PET-MAD ran with D3 dispersion. The slab is Rh64, with its lowest 32 atoms held, in a cell of 1.01 nm² by 22.5 Å, with a dipole correction. Its k-mesh is 2×2 shifted for structures and 3×3 shifted for energies, which are extrapolated from a Gaussian smearing of 0.2 eV. Each energy had a search for lower electronic states. rev-vdW-DF2's also tested for a magnet, and the other methods have spin only where it found one. In a bond or a structure the slab's atoms are marked (s) and the layer's (l), and z is from the slab's highest atom under the layer alone. Atoms count as bonded within 1.22 times the sum of their covalent radii plus 0.1 Å, and hollows of different stacking aren't told apart. Wavenumbers are with the slab held still, so by the reduced mass the stretch of a bond to one of its atoms is too low, by up to about half where that atom is much the lighter. The layer is held still too, so the stretch of a heavy atom's bond to one of its light atoms can be several times too low. The layer's copies are spectators, and whatever the equation names is added to them. Every structure has that same count, which stay whole on the slab but are arranged anew, and its energy is taken against the layer alone, as its own search arranged it, which needn't be the lowest way. What is added can squeeze the spectators into the rest of a small cell, which can cost more than on a wide face at this coverage. Only a metal atom that is added, bare or in a complex, may bond to spectators, and not if one of its ligands is their like. Any other bond to one counts as another species, and so as another step. Whether such a layer would form, or last at a process's temperature, isn't tested here.", "the_layer_alone_in_rev-vdW-DF2": {"copies_by_their_bonds": {"C to 1 Rh (×3)": 3}}, "known_errors": ["Against 9 binding energies of H, O and small molecules on Ru, Rh and Ir, derived from measurements, the mean absolute error was 0.33 eV (29% of the mean size) in rev-vdW-DF2, 0.49 (43%) in r²SCAN+rVV10, 0.33 (29%) in optB88-vdW and 0.29 (25%) in RPBE. In rev-vdW-DF2, all of them were too strong. RPBE's error is mostly that of NH₃ and two alkanes, which it binds too weakly or not at all. In rev-vdW-DF2, 7 differences between them of over 0.2 eV (0.61 on average) were 25% off, and 100% had the right sign. So rev-vdW-DF2 missed our pass mark (0.2 eV and 25%, with differences under 50% off and 85% right in sign). Trends between faces are barely tested. No measured case had a halogen, a precursor or a large ligand, or was on Mo or a compound.", "That check is of clean faces. Among spectators only two values were checked, water's binding among O on Ru and CO's barrier to burning among O on Rh (with 0.44 of a layer, against the measured 0.5), and the mean absolute error was 0.18 eV (20% of the mean size) in rev-vdW-DF2, 0.33 (37%) in r²SCAN+rVV10, 0.18 (21%) in optB88-vdW and 0.27 (30%) in RPBE. These are too few for a pass.", "A lower arrangement may exist. A fragment that is no step's reactant has seldom had such a start.", "Of 161 random states and tops on covered faces, a search twice as long from another seed found one lower by over 0.1 eV for 29 (18%), by 1.12 eV at most, and only a higher one for 25. It found one for 1 of the 2 that had none.", "In 14 random cases with no spin in the narrower cells, VASP's r²SCAN+rVV10 gave the saddles' heights over their two ends within 0.008 eV of this program's on average (1.0% of their mean size), and 0.04 eV at worst."], "search": "The learned potential PET-MAD relaxed 72 starts, and then 32 changes to the lowest. Another learned potential relaxed the lowest again. DFT relaxed 5 of the proposed structures.", "reaction": "H2O(g) → H2O*", "its_energy_eV": {"covered": {"rev-vdW-DF2": -0.34, "r²SCAN+rVV10": -0.41, "optB88-vdW": -0.38, "RPBE": 0.04, "range": "0.45 eV, 154% of their mean size (0.07 eV without RPBE)", "signs": "differ, but only by RPBE's"}, "clean": {"rev-vdW-DF2": -0.5, "r²SCAN+rVV10": -0.64, "optB88-vdW": -0.51, "RPBE": -0.08}}, "rise_from_the_clean_face_eV": {"rev-vdW-DF2": 0.16, "r²SCAN+rVV10": 0.23, "optB88-vdW": 0.13, "RPBE": 0.12, "range": "0.11 eV, 69% of their mean size (0.10 eV without RPBE)", "signs": "agree"}, "in_rev-vdW-DF2": {"bonded": "no bond to the slab", "bonded_on_the_clean_face": "O to 1 Rh", "bonds_to_the_slab_Å": "none, and the nearest contact is 2.57 Å", "own_bonds_Å": {"O1–H2": 0.97, "O1–H3": 0.99}, "bader_charge_e": -0.06, "bader_charges_e": {"O1": -1.11, "H2": 0.54, "H3": 0.51}, "work_function_eV": {"the_layer_alone": 4.13, "with_it": 4.39}, "wavenumbers_cm-1": "43 83 103 197 210 399 1554 3355 3707", "to_the_nearest_spectators_Å": ["H2–H(l) 2.48", "O1–H(l) 2.59", "O1–H(l) 2.72"], "structure_Å": "O1 0.00 0.00 3.02; H2 -0.90 -0.19 3.33; H3 -0.09 0.03 2.04; H(l) -3.17 -0.14 2.33; H(l) 0.83 -2.38 2.44; H(l) 1.79 1.86 2.18"}, "notes": ["H2O* is bound differently on the clean face (O to 1 Rh), so the two faces' values are of unlike states."], "run_times": ["a search for a fragment's layers with the learned potential PET-MAD (136 atoms): 3,012 s on 16 vCPUs (AMD EPYC).", "anneals by molecular dynamics, and relaxations with a learned potential, and not DFT (88 atoms): 107 s on one shared H100.", "relaxations with a learned potential, and not DFT, 2 runs (88 to 91 atoms): 1 to 2 s each on one shared H100.", "rev-vdW-DF2 relaxation of a slab in our DFT code, 9 runs (88 to 91 atoms): 83 to 389 s each on 16 vCPUs (AMD EPYC, Intel Xeon).", "rev-vdW-DF2 single point on a slab in our DFT code, with a search for lower electronic states, 5 runs (88 to 91 atoms): 24 to 337 s each on 16 vCPUs (AMD EPYC, Intel Xeon).", "a search for a fragment's poses with the learned potential PET-MAD (67 atoms): 63 s on 16 vCPUs (AMD EPYC).", "a search for a fragment's poses among spectators with the learned potential PET-MAD (91 atoms): 341 s on 16 vCPUs (AMD EPYC).", "r²SCAN+rVV10 single point on a slab in our DFT code, with a search for lower electronic states, 2 runs (88 to 91 atoms): 127 to 226 s each on 16 vCPUs (AMD EPYC, Intel Xeon).", "optB88-vdW single point on a slab in our DFT code, with a search for lower electronic states, 2 runs (88 to 91 atoms): 74 to 184 s each on 16 vCPUs (AMD EPYC, Intel Xeon).", "RPBE single point on a slab in our DFT code, with a search for lower electronic states, 2 runs (88 to 91 atoms): 41 to 83 s each on 16 vCPUs (AMD EPYC, Intel Xeon).", "rev-vdW-DF2 force constants of an adsorbate by finite differences in our DFT code (91 atoms): 219 s on 16 vCPUs (AMD EPYC)."]}